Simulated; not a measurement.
{"formula": "Ag2Mg2AsO6", "space_group": "C2/m", "property": "magnetic ordering temperature, exchange couplings and magnons", "method": {"name": "r²SCAN linear response, with a classical Monte Carlo", "program": "The DFT code and UppASD 6.0.2"}, "notes": ["These values belong to the calculated collinear order, which may well not be the real one, and another order would have others.", "The spins are turned slightly, with all the electrons free to relax, and the energy is mapped on E = −Σ J e·e over pairs of unit vectors, so a positive J favours parallel spins.", "The Curie–Weiss temperature is much rougher than an ordering temperature, and can have the wrong sign where couplings compete.", "A coupling's neighbours are the number of such pairs that an atom of its first site has, on average.", "The remaining notes are on the crystal's structure and ground state.", "Without a U, r²SCAN can turn an insulating oxide or halide with moments into a metal.", "r²SCAN can give a metal moments that are too large, or that the real one lacks, and can choose the wrong order."], "caution": "Some of these results are doubtful; see the notes after them.", "values": {"curie_temperature_K": 39, "mean_field_temperature_K": 78, "curie_weiss_temperature_K": 78, "model_keeps_the_order": true, "magnon_bandwidth_meV": 274, "mean_spins_with_what_they_induce_μB": {"Ag": 0.4}, "chief_couplings": [{"pair": "Ag–Ag", "distance_Å": 2.84, "neighbours": 1, "J_meV": 6.6}, {"pair": "Ag–Ag", "distance_Å": 3.07, "neighbours": 2, "J_meV": 6.57}, {"pair": "Ag–Ag", "distance_Å": 5.16, "neighbours": 2, "J_meV": -0.77}, {"pair": "Ag–Ag", "distance_Å": 5.18, "neighbours": 4, "J_meV": -0.67}, {"pair": "Ag–Ag", "distance_Å": 6.43, "neighbours": 2, "J_meV": 2.95}, {"pair": "Ag–Ag", "distance_Å": 6.67, "neighbours": 2, "J_meV": 1.14}]}, "structure": {"cell": {"a": 5.161, "b": 8.991, "c": 5.766, "beta": 93.48}, "sites": [["Ag", "4g", 0, 0.1577, 0], ["Mg", "4h", 0, 0.3367, 0.5], ["As", "2c", 0, 0, 0.5], ["O", "4i", 0.2788, 0, 0.3274], ["O", "8j", 0.1612, 0.1525, 0.6767]], "relaxed_in": "r²SCAN", "starting_structure": "a calculated one from the Alexandria database"}, "ground_state": {"method": "r²SCAN", "program": "dft", "energy_above_hull_meV_per_atom": 88, "magnetic_order": "ferromagnetic", "kind_of_order_is_decided_in_this_method": false}, "notes_on_the_results": {"notes": ["No d or f shell in it has a moment of over 0.25 μB, so the model takes the atoms with the largest moments for its spins. Such moments needn't act as rigid spins, so its temperatures may be far off.", "An oxide or a halide without a gap is often a false metal, whose couplings can be far from the real crystal's.", "In this calculation it is a metal. Divalent silver is like divalent copper, for which KCuF₃ came out over four times too warm, and it has hardly been tested here.", "All of one atom's couplings add up to: Ag +20.3 meV. The model fades them out between 12 and 24 Å, and each sum is of the faded ones, though the chief couplings are given whole.", "In the model this order is stable against every small turn, so no spiral, canting or other order lies lower.", "Moments this small change their size as they turn, which the model leaves out, so the temperatures may be wrong by a factor of two or more. Couplings that oppose this order cancel 40% of those that favour it. The Monte Carlo's figure is sensitive to errors in that share.", "The magnons are from linear spin-wave theory without anisotropy, and the long waves' energy doesn't go as the square of their wavevector, so no stiffness is given for them. The higher magnons would be broadened by the electrons' spin flips. The model holds these small moments at a fixed size, so its magnons may be far off.", "The response is on a k-mesh of 720 points, with a smearing of 0.1 eV.", "A metal's distant couplings converge slowly. In our test on 142 metals of up to 16 atoms, by the force theorem, a k-mesh 1.5 times as fine, with the couplings faded out by 36 Å, changed the mean-field temperature by a median 1%. It changed those stiffnesses and magnon speeds that we would give as values by a median 3%, and one in ten by over 14%, and it reversed the order's stability against small turns in 9 of the metals.", "The remaining notes are on the crystal's structure and ground state.", "The magnetic order is undecided, since a rougher run with opposed spins, which are slight within the atomic spheres, ended near or below parallel spins and wasn't followed up.", "The ground state's Fermi level lies about 0.5 eV below a gap of about 1.9 eV, with 1 hole between them for every 11 atoms."]}, "run_times": {"this_property": ["r²SCAN single point (11 atoms, 108 k-points, spin-polarised, light settings): 10 s on 4 vCPUs (AMD EPYC).", "r²SCAN single point with exchange couplings (11 atoms, 720 k-points, spin-polarised): 4.8 min on 8 vCPUs (Intel Xeon).", "UppASD, classical Heisenberg Monte Carlo temperature scan with the model's ground state and spin waves (2 spins and 861 couplings per cell, supercells of some thousands of spins): 5.4 min on 2 vCPUs (AMD EPYC).", "Together these used 50 vCPU-minutes."]}}